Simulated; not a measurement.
{"formula": "SrAl2S4", "space_group": "Fddd", "property": "electronic permittivity and Born charges", "method": {"name": "HSE06 perturbation theory, with the ions held, on the structure from r²SCAN", "program": "dft", "known_error": "In our tests of HSE06 on 19 crystals without moments, the electronic permittivity was typically 2% from the measured one, and at worst 35% too low."}, "notes": ["The indices and the reflectance, at normal incidence, hold well below the gap and above the vibrations, and the polarisability is by Clausius and Mossotti's relation. A single permittivity is a mean over directions, and the single index and the reflectance follow from the mean electronic permittivity. The principal indices are listed lowest first, and the birefringence is their spread.", "Tensors have x along a and y in the plane of a and b, and a Born tensor is that of the atom at its site's listed position, with a row for each direction of the field. An element's sites are numbered in the structure's order.", "The structure's stability wasn't tested in HSE06.", "The remaining notes are on the crystal's structure and ground state.", "The gap in r²SCAN is typically 20 to 30% too narrow, by our tests."], "caution": "Some of these results are doubtful; see the notes after them.", "structure": {"origin_choice": 2, "cell": {"a": 12.174, "b": 20.55, "c": 21.04}, "sites": [["Sr", "8a", 0.125, 0.125, 0.125], ["Sr", "8b", 0.125, 0.125, 0.625], ["Sr", "16g", 0.125, 0.125, 0.3736], ["Al", "32h", 0.084, 0.303, 0.2499], ["Al", "32h", 0.1219, 0.2627, 0.7504], ["S", "32h", 0.0007, 0, 0.9189], ["S", "32h", 0.0009, 0.2503, 0.6693], ["S", "32h", 0.0097, 0.3459, 0.4992], ["S", "32h", 0.014, 0.0747, 0.7507]], "relaxed_in": "r²SCAN", "starting_structure": "a calculated one from the Materials Project"}, "values": {"electronic_permittivity": 4.2, "refractive_index": 2.05, "principal_refractive_indices": [1.986, 2.066, 2.097], "birefringence": 0.112, "reflectance_below_the_gap": 0.119, "electronic_polarisability_Å3_per_formula_unit": 20.3, "electronic_permittivity_tensor": [[4.4, 0, 0], [0, 4.27, 0], [0, 0, 3.94]], "born_charges_e": [{"site": "Sr1", "mean": 2.53, "tensor": [[2.27, 0, 0], [0, 2.53, 0], [0, 0, 2.79]]}, {"site": "Sr2", "mean": 2.54, "tensor": [[1.97, 0, 0], [0, 2.81, 0], [0, 0, 2.84]]}, {"site": "Sr3", "mean": 2.53, "tensor": [[2.12, 0.02, 0], [-0.18, 2.67, 0], [0, 0, 2.81]]}, {"site": "Al1", "mean": 2.44, "tensor": [[2.91, 0.46, 0.02], [0.02, 2.67, 0.03], [-0.01, 0.02, 1.73]]}, {"site": "Al2", "mean": 2.51, "tensor": [[2.98, -0.01, -0.01], [0.35, 2.59, -0.02], [0, -0.01, 1.97]]}, {"site": "S1", "mean": -1.82, "tensor": [[-1.56, 0.19, 0.05], [0.14, -2.04, -0.03], [0.03, -0.01, -1.86]]}, {"site": "S2", "mean": -1.83, "tensor": [[-2.04, 0.21, 0.04], [0.12, -1.57, 0.03], [0.03, 0, -1.88]]}, {"site": "S3", "mean": -1.91, "tensor": [[-1.82, 0.21, 0], [0.19, -2.55, -0.02], [-0.01, -0.01, -1.35]]}, {"site": "S4", "mean": -1.93, "tensor": [[-2.59, 0.18, 0], [0.23, -1.77, 0], [0, 0, -1.43]]}]}, "ground_state": {"method": "r²SCAN", "program": "dft", "energy_above_hull_meV_per_atom": 0, "magnetic_order": "none"}, "notes_on_the_results": {"notes": ["Those differ slightly, which adds to the error of any difference between the runs, and can by itself fail a check.", "The field's k-mesh was a little too coarse. So HSE06's response is corrected by two thirds of the change that r²SCAN shows from that mesh to a converged one, since HSE06's electronic permittivity changed by about that share in our tests. Uncorrected, the mean electronic permittivity is 4.16."]}, "run_times": {"this_property": ["HSE06 single point (56 atoms, 3 k-points): 36 s on 16 vCPUs (AMD EPYC).", "HSE06 DFPT permittivity and Born charges with their ground state (56 atoms, 3 k-points): 9.0 min on 32 vCPUs (AMD EPYC).", "r²SCAN DFPT permittivity and Born charges with their ground state (56 atoms, 3 k-points): 3.8 min on 16 vCPUs (AMD EPYC).", "r²SCAN DFPT permittivity and Born charges with their ground state (56 atoms, 2×2×2 k-mesh, further k-points of its own for the field's response): 71 s on 16 vCPUs (AMD EPYC).", "Together these used 6.3 vCPU-hours."]}}